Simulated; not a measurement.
{"material": "amorphous Zr₀.₈Nb₀.₂O₂.₁ on 4H-SiC", "family": "amorphous insulators on GaN and silicon carbide", "design": {"channel": "4H-SiC", "host": "Zr", "guest": "Nb", "share": 0.2, "nitrogen": 0}, "what": "one periodic stack of amorphous Zr₀.₈Nb₀.₂O₂.₁ and 4H-SiC(0001), with two interfaces", "formula": "Nb6Zr24C120H24O75Si120", "method": "Quenched from the melt with the learned potential PET-MAD, and partly relaxed in r²SCAN with the channel's inner planes held. The barriers use this stack's line-up, HSE06 edges for the channel, and dielectric-dependent PBE0 edges for the vibrating glass. The channel is two mirrored halves, whose backs are capped with hydrogen and face each other across a gap.", "check_against_measurements": {"summary": "Barriers for holes were compared with 18 photoemission values from three groups, mostly of simple oxides on GaN. A change of insulator within one group's values was 0.63 eV off, against 1.03 eV for predicting no change, but among the metal oxides alone it was hardly better than predicting no change. Barriers for electrons failed the same check (1.6 eV off, no better than no change), and oxynitrides, the interface's own dipole and the other properties are unchecked.", "properties": {"barrier for holes": {"bar": "missed, with an error in a change of 0.63 eV, where 0.5 was allowed and predicting no change gives 1.03", "least_change_taken_as_resolved": "0.65 eV"}}, "failed": {"barrier for electrons": "an error in a change of 1.63 eV, against a bar of 0.50 and 1.60 for predicting no change"}}, "known_limit": "Against 12 measured cases on GaN and SiC, ten of this method's conduction edges were within about 0.8 eV, as often high as low. MgO's was about 3 eV too low, and that of an oxide of Al and Ti 1.5 eV too high. So a change in the barrier for electrons between insulators was no better than predicting none.", "caveats": ["By our own rule, a cell is partly crystallised if its cations' strongest Bragg peak is over half a perfect crystal's. Glassy ones have 0.15 to 0.4 of it, and some lie between.", "The hybrid's gaps of these glasses can miss those of real films by about 2 eV either way. Silica's is 9.9 eV against a measured 8.9 (Afanas'ev and Stesmans, 2000), and MgO's barriers on GaN are 2.3 eV for holes and 0.1 for electrons, against a measured 1.2 and 2.8 (Supardan and colleagues, 2019)."], "quench_ps": 13.8, "partly_crystallised": false, "strongest_bragg_peak_of_the_cations": 0.27, "barriers_ev": {"electrons": -0.209, "holes": 2.341}, "r2scan_gap_at_one_k_point_ev": 2.044, "largest_force_left_ev_angstrom": 0.059, "structure_from_learned_potential": {"lattice_angstrom": [[9.228, 5.328, 0.0], [-9.228, 5.328, 0.0], [0.0, 0.0, 43.968]], "sites_fractional": [["Si", 0.0046, 0.5043, 0.6231], ["Si", 0.1715, 0.8378, 0.6222], ["Si", 0.9998, 0.0004, 0.6223], ["Si", 0.1728, 0.337, 0.6238], ["Si", 0.3341, 0.669, 0.6246], ["Si", 0.3372, 0.1692, 0.6232], ["Si", 0.5024, 0.5061, 0.6244], ["Si", 0.6702, 0.8377, 0.6226], ["Si", 0.5001, 0.004, 0.626], ["Si", 0.6646, 0.3351, 0.6208], ["Si", 0.8399, 0.6719, 0.6238], ["Si", 0.8354, 0.1702, 0.6229], ["C", 0.1695, 0.6692, 0.6092], ["C", 0.3375, 0.0037, 0.6089], ["C", 0.1685, 0.168, 0.6094], ["C", 0.3363, 0.5047, 0.6092], ["C", 0.5007, 0.8366, 0.6104], ["C", 0.4996, 0.3385, 0.6086], ["C", 0.6708, 0.6699, 0.6097], ["C", 0.8352, 0.004, 0.6085], ["C", 0.667, 0.1671, 0.6091], ["C", 0.8366, 0.5029, 0.6092], ["C", 0.0038, 0.8365, 0.6081], ["C", 0.0037, 0.3365, 0.6096], ["Si", 0.1672, 0.6668, 0.5661], ["Si", 0.3343, 0.0008, 0.5661], ["Si", 0.1671, 0.1668, 0.5663], ["Si", 0.334, 0.501, 0.5664], ["Si", 0.4996, 0.8339, 0.5668], ["Si", 0.4994, 0.3344, 0.5659], ["Si", 0.6672, 0.6669, 0.5664], ["Si", 0.8335, 0.0007, 0.5658], ["Si", 0.6661, 0.1657, 0.5662], ["Si", 0.8342, 0.5009, 0.5661], ["Si", 0.0006, 0.8339, 0.5658], ["Si", 0.0007, 0.3339, 0.5663], ["C", 0.1667, 0.5, 0.5518], ["C", 0.3333, 0.8333, 0.5518], ["C", 0.1667, 1.0, 0.5518], ["C", 0.3333, 0.3333, 0.5518], ["C", 0.5, 0.6667, 0.5518], ["C", 0.5, 0.1667, 0.5518], ["C", 0.6667, 0.5, 0.5518], ["C", 0.8333, 0.8333, 0.5518], ["C", 0.6667, 1.0, 0.5518], ["C", 0.8333, 0.3333, 0.5518], ["C", 0.0, 0.6667, 0.5518], ["C", 0.0, 0.1667, 0.5518], ["Si", 0.1667, 0.5, 0.5087], ["Si", 0.3333, 0.8333, 0.5087], ["Si", 0.1667, 1.0, 0.5087], ["Si", 0.3333, 0.3333, 0.5087], ["Si", 0.5, 0.6667, 0.5087], ["Si", 0.5, 0.1667, 0.5087], ["Si", 0.6667, 0.5, 0.5087], ["Si", 0.8333, 0.8333, 0.5087], ["Si", 0.6667, 1.0, 0.5087], ["Si", 0.8333, 0.3333, 0.5087], ["Si", 0.0, 0.6667, 0.5087], ["Si", 0.0, 0.1667, 0.5087], ["C", 0.1667, 0.6667, 0.4944], ["C", 0.3333, 0.0, 0.4944], ["C", 0.1667, 0.1667, 0.4944], ["C", 0.3333, 0.5, 0.4944], ["C", 0.5, 0.8333, 0.4944], ["C", 0.5, 0.3333, 0.4944], ["C", 0.6667, 0.6667, 0.4944], ["C", 0.8333, 0.0, 0.4944], ["C", 0.6667, 0.1667, 0.4944], ["C", 0.8333, 0.5, 0.4944], ["C", 0.0, 0.8333, 0.4944], ["C", 0.0, 0.3333, 0.4944], ["Si", 0.1667, 0.6667, 0.4515], ["Si", 0.3333, 0.0, 0.4515], ["Si", 0.1667, 0.1667, 0.4515], ["Si", 0.3333, 0.5, 0.4515], ["Si", 0.5, 0.8333, 0.4515], ["Si", 0.5, 0.3333, 0.4515], ["Si", 0.6667, 0.6667, 0.4515], ["Si", 0.8333, 0.0, 0.4515], ["Si", 0.6667, 0.1667, 0.4515], ["Si", 0.8333, 0.5, 0.4515], ["Si", 0.0, 0.8333, 0.4515], ["Si", 0.0, 0.3333, 0.4515], ["C", 1.0, 0.5, 0.4373], ["C", 0.1667, 0.8333, 0.4373], ["C", 0.0, 0.0, 0.4373], ["C", 0.1667, 0.3333, 0.4373], ["C", 0.3333, 0.6667, 0.4373], ["C", 0.3333, 0.1667, 0.4373], ["C", 0.5, 0.5, 0.4373], ["C", 0.6667, 0.8333, 0.4373], ["C", 0.5, 1.0, 0.4373], ["C", 0.6667, 0.3333, 0.4373], ["C", 0.8333, 0.6667, 0.4373], ["C", 0.8333, 0.1667, 0.4373], ["Si", 1.0, 0.5, 0.3942], ["Si", 0.1667, 0.8333, 0.3942], ["Si", 0.0, 0.0, 0.3942], ["Si", 0.1667, 0.3333, 0.3942], ["Si", 0.3333, 0.6667, 0.3942], ["Si", 0.3333, 0.1667, 0.3942], ["Si", 0.5, 0.5, 0.3942], ["Si", 0.6667, 0.8333, 0.3942], ["Si", 0.5, 1.0, 0.3942], ["Si", 0.6667, 0.3333, 0.3942], ["Si", 0.8333, 0.6667, 0.3942], ["Si", 0.8333, 0.1667, 0.3942], ["C", 0.1667, 0.6667, 0.3799], ["C", 0.3333, 0.0, 0.3799], ["C", 0.1667, 0.1667, 0.3799], ["C", 0.3333, 0.5, 0.3799], ["C", 0.5, 0.8333, 0.3799], ["C", 0.5, 0.3333, 0.3799], ["C", 0.6667, 0.6667, 0.3799], ["C", 0.8333, 0.0, 0.3799], ["C", 0.6667, 0.1667, 0.3799], ["C", 0.8333, 0.5, 0.3799], ["C", 0.0, 0.8333, 0.3799], ["C", 0.0, 0.3333, 0.3799], ["H", 0.1667, 0.6667, 0.3555], ["H", 0.3333, 0.0, 0.3555], ["H", 0.1667, 0.1667, 0.3555], ["H", 0.3333, 0.5, 0.3555], ["H", 0.5, 0.8333, 0.3555], ["H", 0.5, 0.3333, 0.3555], ["H", 0.6667, 0.6667, 0.3555], ["H", 0.8333, 0.0, 0.3555], ["H", 0.6667, 0.1667, 0.3555], ["H", 0.8333, 0.5, 0.3555], ["H", 0.0, 0.8333, 0.3555], ["H", 0.0, 0.3333, 0.3555], ["Si", 0.9974, 0.5021, 0.0003], ["Si", 0.1664, 0.8343, 0.9989], ["Si", 0.0015, 0.004, 0.0001], ["Si", 0.1652, 0.3343, 0.9995], ["Si", 0.332, 0.6695, 0.9984], ["Si", 0.3299, 0.1675, 0.9995], ["Si", 0.499, 0.5002, 0.9992], ["Si", 0.6688, 0.8348, 0.9994], ["Si", 0.5017, 0.0016, 0.9972], ["Si", 0.666, 0.334, 0.0003], ["Si", 0.8305, 0.6656, 0.001], ["Si", 0.833, 0.1688, 0.9997], ["C", 0.1661, 0.6682, 0.0141], ["C", 0.3346, 0.0015, 0.0127], ["C", 0.1662, 0.1685, 0.0146], ["C", 0.3326, 0.5023, 0.0129], ["C", 0.5006, 0.8356, 0.0127], ["C", 0.4985, 0.333, 0.0141], ["C", 0.6646, 0.6667, 0.0144], ["C", 0.8344, 0.0028, 0.0141], ["C", 0.6653, 0.1666, 0.0136], ["C", 0.8304, 0.4999, 0.015], ["C", 0.9994, 0.8347, 0.0136], ["C", 0.9991, 0.3349, 0.0138], ["Si", 0.1668, 0.6671, 0.0569], ["Si", 0.334, 0.0003, 0.0565], ["Si", 0.1666, 0.167, 0.0573], ["Si", 0.3332, 0.5007, 0.0566], ["Si", 0.5, 0.834, 0.0564], ["Si", 0.4997, 0.3332, 0.057], ["Si", 0.666, 0.6665, 0.0572], ["Si", 0.8336, 0.0006, 0.057], ["Si", 0.6659, 0.1661, 0.0569], ["Si", 0.8326, 0.4998, 0.0576], ["Si", 0.0001, 0.8336, 0.057], ["Si", 0.9998, 0.3334, 0.057], ["C", 0.1667, 0.5, 0.0715], ["C", 0.3333, 0.8333, 0.0715], ["C", 0.1667, 1.0, 0.0715], ["C", 0.3333, 0.3333, 0.0715], ["C", 0.5, 0.6667, 0.0715], ["C", 0.5, 0.1667, 0.0715], ["C", 0.6667, 0.5, 0.0715], ["C", 0.8333, 0.8333, 0.0715], ["C", 0.6667, 1.0, 0.0715], ["C", 0.8333, 0.3333, 0.0715], ["C", 0.0, 0.6667, 0.0715], ["C", 0.0, 0.1667, 0.0715], ["Si", 0.1667, 0.5, 0.1145], ["Si", 0.3333, 0.8333, 0.1145], ["Si", 0.1667, 1.0, 0.1145], ["Si", 0.3333, 0.3333, 0.1145], ["Si", 0.5, 0.6667, 0.1145], ["Si", 0.5, 0.1667, 0.1145], ["Si", 0.6667, 0.5, 0.1145], ["Si", 0.8333, 0.8333, 0.1145], ["Si", 0.6667, 1.0, 0.1145], ["Si", 0.8333, 0.3333, 0.1145], ["Si", 0.0, 0.6667, 0.1145], ["Si", 0.0, 0.1667, 0.1145], ["C", 0.1667, 0.6667, 0.1289], ["C", 0.3333, 0.0, 0.1289], ["C", 0.1667, 0.1667, 0.1289], ["C", 0.3333, 0.5, 0.1289], ["C", 0.5, 0.8333, 0.1289], ["C", 0.5, 0.3333, 0.1289], ["C", 0.6667, 0.6667, 0.1289], ["C", 0.8333, 0.0, 0.1289], ["C", 0.6667, 0.1667, 0.1289], ["C", 0.8333, 0.5, 0.1289], ["C", 0.0, 0.8333, 0.1289], ["C", 0.0, 0.3333, 0.1289], ["Si", 0.1667, 0.6667, 0.1718], ["Si", 0.3333, 0.0, 0.1718], ["Si", 0.1667, 0.1667, 0.1718], ["Si", 0.3333, 0.5, 0.1718], ["Si", 0.5, 0.8333, 0.1718], ["Si", 0.5, 0.3333, 0.1718], ["Si", 0.6667, 0.6667, 0.1718], ["Si", 0.8333, 0.0, 0.1718], ["Si", 0.6667, 0.1667, 0.1718], ["Si", 0.8333, 0.5, 0.1718], ["Si", 0.0, 0.8333, 0.1718], ["Si", 0.0, 0.3333, 0.1718], ["C", 1.0, 0.5, 0.186], ["C", 0.1667, 0.8333, 0.186], ["C", 0.0, 0.0, 0.186], ["C", 0.1667, 0.3333, 0.186], ["C", 0.3333, 0.6667, 0.186], ["C", 0.3333, 0.1667, 0.186], ["C", 0.5, 0.5, 0.186], ["C", 0.6667, 0.8333, 0.186], ["C", 0.5, 1.0, 0.186], ["C", 0.6667, 0.3333, 0.186], ["C", 0.8333, 0.6667, 0.186], ["C", 0.8333, 0.1667, 0.186], ["Si", 1.0, 0.5, 0.2291], ["Si", 0.1667, 0.8333, 0.2291], ["Si", 0.0, 0.0, 0.2291], ["Si", 0.1667, 0.3333, 0.2291], ["Si", 0.3333, 0.6667, 0.2291], ["Si", 0.3333, 0.1667, 0.2291], ["Si", 0.5, 0.5, 0.2291], ["Si", 0.6667, 0.8333, 0.2291], ["Si", 0.5, 1.0, 0.2291], ["Si", 0.6667, 0.3333, 0.2291], ["Si", 0.8333, 0.6667, 0.2291], ["Si", 0.8333, 0.1667, 0.2291], ["C", 0.1667, 0.6667, 0.2434], ["C", 0.3333, 0.0, 0.2434], ["C", 0.1667, 0.1667, 0.2434], ["C", 0.3333, 0.5, 0.2434], ["C", 0.5, 0.8333, 0.2434], ["C", 0.5, 0.3333, 0.2434], ["C", 0.6667, 0.6667, 0.2434], ["C", 0.8333, 0.0, 0.2434], ["C", 0.6667, 0.1667, 0.2434], ["C", 0.8333, 0.5, 0.2434], ["C", 0.0, 0.8333, 0.2434], ["C", 0.0, 0.3333, 0.2434], ["H", 0.1667, 0.6667, 0.2677], ["H", 0.3333, 0.0, 0.2677], ["H", 0.1667, 0.1667, 0.2677], ["H", 0.3333, 0.5, 0.2677], ["H", 0.5, 0.8333, 0.2677], ["H", 0.5, 0.3333, 0.2677], ["H", 0.6667, 0.6667, 0.2677], ["H", 0.8333, 0.0, 0.2677], ["H", 0.6667, 0.1667, 0.2677], ["H", 0.8333, 0.5, 0.2677], ["H", 0.0, 0.8333, 0.2677], ["H", 0.0, 0.3333, 0.2677], ["O", 0.1754, 0.6509, 0.8548], ["O", 0.1749, 0.9425, 0.8399], ["O", 0.8363, 0.1736, 0.6609], ["O", 0.6996, 0.7684, 0.9003], ["O", 0.6913, 0.0912, 0.7873], ["O", 0.7468, 0.2449, 0.8511], ["O", 0.5004, 0.4869, 0.9622], ["O", 0.138, 0.1711, 0.7861], ["O", 0.0658, 0.7125, 0.7162], ["O", 0.0385, 0.3894, 0.842], ["O", 0.9451, 0.742, 0.9104], ["Zr", 0.1434, 0.5868, 0.7019], ["O", 0.908, 0.8385, 0.8507], ["O", 0.245, 0.2074, 0.842], ["O", 0.3466, 0.1731, 0.6602], ["Zr", 0.7379, 0.7996, 0.7518], ["Zr", 0.0327, 0.7546, 0.8682], ["O", 0.608, 0.8798, 0.8438], ["Zr", 0.495, 0.331, 0.9362], ["O", 0.3094, 0.2277, 0.9044], ["O", 0.0058, 0.0099, 0.9622], ["Zr", 0.1337, 0.5628, 0.8099], ["O", 0.9247, 0.0856, 0.8383], ["O", 0.2761, 0.4916, 0.797], ["Zr", 0.8097, 0.3522, 0.6854], ["Zr", 0.7865, 0.9237, 0.8717], ["O", 0.5688, 0.5922, 0.7273], ["Zr", 0.667, 0.3584, 0.8716], ["O", 0.2642, 0.3325, 0.7347], ["Nb", 0.019, 0.7143, 0.7669], ["Zr", 0.4455, 0.0808, 0.7033], ["O", 0.8645, 0.0839, 0.7413], ["Zr", 0.5123, 0.6842, 0.6895], ["O", 0.7631, 0.4808, 0.7106], ["O", 0.658, 0.3289, 0.6575], ["Zr", 0.1234, 0.1835, 0.9295], ["O", 0.3228, 0.1749, 0.9621], ["Zr", 0.8356, 0.8332, 0.9347], ["Zr", 0.8762, 0.5448, 0.9308], ["O", 0.8101, 0.645, 0.7583], ["Zr", 0.8227, 0.2447, 0.7518], ["O", 0.0083, 0.5025, 0.6614], ["O", 0.7132, 0.0434, 0.9023], ["Nb", 0.0283, 0.443, 0.884], ["O", 0.5019, 0.5235, 0.6619], ["O", 0.4318, 0.965, 0.7406], ["Zr", 0.2623, 0.2523, 0.6924], ["Nb", 0.6325, 0.4377, 0.742], ["O", 0.3328, 0.6176, 0.7187], ["O", 0.8209, 0.1661, 0.9621], ["Zr", 0.8392, 0.0216, 0.6925], ["O", 0.122, 0.9115, 0.7677], ["O", 0.5414, 0.7602, 0.7706], ["O", 0.3984, 0.57, 0.8509], ["O", 0.4908, 0.0097, 0.6634], ["O", 0.3291, 0.685, 0.9612], ["O", 0.5116, 0.0056, 0.9585], ["Zr", 0.3928, 0.405, 0.8245], ["O", 0.1915, 0.3409, 0.6605], ["O", 0.4713, 0.146, 0.8542], ["O", 0.9789, 0.4004, 0.7185], ["O", 0.5539, 0.196, 0.9095], ["O", 0.9827, 0.9858, 0.6597], ["O", 0.8644, 0.6875, 0.6605], ["O", 0.6909, 0.3331, 0.7643], ["Zr", 0.4939, 0.9127, 0.7793], ["O", 0.8283, 0.6641, 0.9633], ["O", 0.4097, 0.7989, 0.894], ["O", 0.9581, 0.018, 0.9053], ["O", 0.1751, 0.838, 0.9618], ["Nb", 0.4132, 0.7493, 0.8542], ["O", 0.2129, 0.0409, 0.7101], ["O", 0.0936, 0.3296, 0.9009], ["O", 0.4917, 0.4429, 0.7798], ["Nb", 0.3014, 0.0911, 0.8706], ["Zr", 0.2834, 0.7925, 0.9308], ["O", 0.5673, 0.4292, 0.844], ["O", 0.6864, 0.1787, 0.7121], ["O", 0.6693, 0.4737, 0.9102], ["O", 0.1568, 0.3217, 0.9625], ["O", 0.4797, 0.2811, 0.7171], ["Zr", 0.0679, 0.0737, 0.7473], ["O", 0.1433, 0.6322, 0.7638], ["O", 0.9042, 0.8794, 0.7183], ["O", 0.6533, 0.8637, 0.7146], ["Zr", 0.0259, 0.839, 0.687], ["O", 0.1754, 0.8384, 0.6593], ["O", 0.2262, 0.9149, 0.8946], ["Zr", 0.3736, 0.5173, 0.7568], ["O", 0.6655, 0.3318, 0.9621], ["O", 0.3312, 0.6676, 0.6625], ["Nb", 0.685, 0.1451, 0.9306], ["O", 0.8895, 0.5308, 0.8694], ["O", 0.0054, 0.6657, 0.808], ["Zr", 0.05, 0.0142, 0.8183], ["O", 0.6745, 0.8449, 0.66], ["O", 0.8456, 0.3449, 0.91], ["O", 0.1029, 0.6117, 0.9109], ["O", 0.6893, 0.8377, 0.9629], ["O", 0.895, 0.921, 0.7818], ["O", 0.3508, 0.7897, 0.8123], ["Zr", 0.8531, 0.2111, 0.8218], ["O", 0.0512, 0.156, 0.7042], ["O", 0.9809, 0.5064, 0.964], ["O", 0.9536, 0.3581, 0.7869]]}, "structure_after_r2scan": {"lattice_angstrom": [[9.228, 5.328, 0.0], [-9.228, 5.328, 0.0], [0.0, 0.0, 43.968]], "sites_fractional": [["Si", 0.0022, 0.5006, 0.6247], ["Si", 0.1703, 0.8357, 0.6229], ["Si", 0.9976, 0.9976, 0.6225], ["Si", 0.1705, 0.3339, 0.6241], ["Si", 0.3346, 0.6673, 0.6244], ["Si", 0.3345, 0.1655, 0.6234], ["Si", 0.5005, 0.5022, 0.624], ["Si", 0.6678, 0.8339, 0.6225], ["Si", 0.4982, 0.0006, 0.6252], ["Si", 0.6627, 0.3328, 0.6211], ["Si", 0.8362, 0.6678, 0.6235], ["Si", 0.8331, 0.1661, 0.6229], ["C", 0.1674, 0.6664, 0.6102], ["C", 0.3353, 0.0009, 0.6089], ["C", 0.1664, 0.1653, 0.6097], ["C", 0.3341, 0.5014, 0.6093], ["C", 0.5002, 0.8347, 0.6099], ["C", 0.4975, 0.3347, 0.6088], ["C", 0.6685, 0.667, 0.6094], ["C", 0.8333, 0.0008, 0.6087], ["C", 0.6659, 0.1654, 0.6092], ["C", 0.8351, 0.5, 0.6095], ["C", 0.0021, 0.8338, 0.6086], ["C", 0.0018, 0.3339, 0.6103], ["Si", 0.1666, 0.6661, 0.5665], ["Si", 0.3339, 0.0002, 0.5661], ["Si", 0.1667, 0.1663, 0.5663], ["Si", 0.3335, 0.5003, 0.5664], ["Si", 0.4997, 0.8337, 0.5665], ["Si", 0.4989, 0.3337, 0.5659], ["Si", 0.6668, 0.6664, 0.5662], ["Si", 0.8332, 0.0002, 0.5658], ["Si", 0.6661, 0.1655, 0.5661], ["Si", 0.8342, 0.5003, 0.5662], ["Si", 0.0005, 0.8335, 0.5659], ["Si", 0.0004, 0.3337, 0.5665], ["C", 0.1667, 0.5, 0.5518], ["C", 0.3333, 0.8333, 0.5518], ["C", 0.1667, 1.0, 0.5518], ["C", 0.3333, 0.3333, 0.5518], ["C", 0.5, 0.6667, 0.5518], ["C", 0.5, 0.1667, 0.5518], ["C", 0.6667, 0.5, 0.5518], ["C", 0.8333, 0.8333, 0.5518], ["C", 0.6667, 1.0, 0.5518], ["C", 0.8333, 0.3333, 0.5518], ["C", 0.0, 0.6667, 0.5518], ["C", 0.0, 0.1667, 0.5518], ["Si", 0.1667, 0.5, 0.5087], ["Si", 0.3333, 0.8333, 0.5087], ["Si", 0.1667, 1.0, 0.5087], ["Si", 0.3333, 0.3333, 0.5087], ["Si", 0.5, 0.6667, 0.5087], ["Si", 0.5, 0.1667, 0.5087], ["Si", 0.6667, 0.5, 0.5087], ["Si", 0.8333, 0.8333, 0.5087], ["Si", 0.6667, 1.0, 0.5087], ["Si", 0.8333, 0.3333, 0.5087], ["Si", 0.0, 0.6667, 0.5087], ["Si", 0.0, 0.1667, 0.5087], ["C", 0.1667, 0.6667, 0.4944], ["C", 0.3333, 0.0, 0.4944], ["C", 0.1667, 0.1667, 0.4944], ["C", 0.3333, 0.5, 0.4944], ["C", 0.5, 0.8333, 0.4944], ["C", 0.5, 0.3333, 0.4944], ["C", 0.6667, 0.6667, 0.4944], ["C", 0.8333, 0.0, 0.4944], ["C", 0.6667, 0.1667, 0.4944], ["C", 0.8333, 0.5, 0.4944], ["C", 0.0, 0.8333, 0.4944], ["C", 0.0, 0.3333, 0.4944], ["Si", 0.1667, 0.6667, 0.4515], ["Si", 0.3333, 0.0, 0.4515], ["Si", 0.1667, 0.1667, 0.4515], ["Si", 0.3333, 0.5, 0.4515], ["Si", 0.5, 0.8333, 0.4515], ["Si", 0.5, 0.3333, 0.4515], ["Si", 0.6667, 0.6667, 0.4515], ["Si", 0.8333, 0.0, 0.4515], ["Si", 0.6667, 0.1667, 0.4515], ["Si", 0.8333, 0.5, 0.4515], ["Si", 0.0, 0.8333, 0.4515], ["Si", 0.0, 0.3333, 0.4515], ["C", 1.0, 0.5, 0.4373], ["C", 0.1667, 0.8333, 0.4373], ["C", 0.0, 0.0, 0.4373], ["C", 0.1667, 0.3333, 0.4373], ["C", 0.3333, 0.6667, 0.4373], ["C", 0.3333, 0.1667, 0.4373], ["C", 0.5, 0.5, 0.4373], ["C", 0.6667, 0.8333, 0.4373], ["C", 0.5, 1.0, 0.4373], ["C", 0.6667, 0.3333, 0.4373], ["C", 0.8333, 0.6667, 0.4373], ["C", 0.8333, 0.1667, 0.4373], ["Si", 1.0, 0.5, 0.3942], ["Si", 0.1667, 0.8333, 0.3942], ["Si", 0.0, 0.0, 0.3942], ["Si", 0.1667, 0.3333, 0.3942], ["Si", 0.3333, 0.6667, 0.3942], ["Si", 0.3333, 0.1667, 0.3942], ["Si", 0.5, 0.5, 0.3942], ["Si", 0.6667, 0.8333, 0.3942], ["Si", 0.5, 1.0, 0.3942], ["Si", 0.6667, 0.3333, 0.3942], ["Si", 0.8333, 0.6667, 0.3942], ["Si", 0.8333, 0.1667, 0.3942], ["C", 0.1667, 0.6667, 0.3799], ["C", 0.3333, 0.0, 0.3799], ["C", 0.1667, 0.1667, 0.3799], ["C", 0.3333, 0.5, 0.3799], ["C", 0.5, 0.8333, 0.3799], ["C", 0.5, 0.3333, 0.3799], ["C", 0.6667, 0.6667, 0.3799], ["C", 0.8333, 0.0, 0.3799], ["C", 0.6667, 0.1667, 0.3799], ["C", 0.8333, 0.5, 0.3799], ["C", 0.0, 0.8333, 0.3799], ["C", 0.0, 0.3333, 0.3799], ["H", 0.1667, 0.6667, 0.3555], ["H", 0.3333, 0.0, 0.3555], ["H", 0.1667, 0.1667, 0.3555], ["H", 0.3333, 0.5, 0.3555], ["H", 0.5, 0.8333, 0.3555], ["H", 0.5, 0.3333, 0.3555], ["H", 0.6667, 0.6667, 0.3555], ["H", 0.8333, 0.0, 0.3555], ["H", 0.6667, 0.1667, 0.3555], ["H", 0.8333, 0.5, 0.3555], ["H", 0.0, 0.8333, 0.3555], ["H", 0.0, 0.3333, 0.3555], ["Si", 0.9995, 0.5031, 1.0], ["Si", 0.1673, 0.8329, 0.9993], ["Si", 0.0, 0.0014, 0.9997], ["Si", 0.1652, 0.3309, 0.9989], ["Si", 0.3309, 0.666, 0.999], ["Si", 0.3323, 0.1643, 0.0012], ["Si", 0.4981, 0.4972, 0.9997], ["Si", 0.6672, 0.8322, 0.0001], ["Si", 0.5012, 0.0001, 0.9991], ["Si", 0.6651, 0.333, 0.0004], ["Si", 0.8295, 0.6638, 0.0016], ["Si", 0.8314, 0.1668, 0.999], ["C", 0.1663, 0.6669, 0.0144], ["C", 0.3339, 0.9982, 0.0139], ["C", 0.1656, 0.1658, 0.0143], ["C", 0.3315, 0.4991, 0.0129], ["C", 0.4994, 0.8325, 0.0132], ["C", 0.4994, 0.3322, 0.0148], ["C", 0.6638, 0.6645, 0.0147], ["C", 0.8336, 0.0016, 0.0139], ["C", 0.6661, 0.1667, 0.0139], ["C", 0.8315, 0.4985, 0.0147], ["C", 0.9993, 0.8333, 0.0133], ["C", 0.9992, 0.3338, 0.0128], ["Si", 0.1667, 0.6667, 0.0571], ["Si", 0.3337, 0.9993, 0.057], ["Si", 0.1662, 0.1664, 0.0572], ["Si", 0.3328, 0.4998, 0.0566], ["Si", 0.4996, 0.8331, 0.0567], ["Si", 0.5002, 0.3333, 0.0574], ["Si", 0.6657, 0.6659, 0.0573], ["Si", 0.8335, 0.0006, 0.0569], ["Si", 0.6664, 0.1665, 0.057], ["Si", 0.8327, 0.4994, 0.0575], ["Si", 0.0002, 0.8336, 0.0569], ["Si", 0.9999, 0.3333, 0.0566], ["C", 0.1667, 0.5, 0.0715], ["C", 0.3333, 0.8333, 0.0715], ["C", 0.1667, 1.0, 0.0715], ["C", 0.3333, 0.3333, 0.0715], ["C", 0.5, 0.6667, 0.0715], ["C", 0.5, 0.1667, 0.0715], ["C", 0.6667, 0.5, 0.0715], ["C", 0.8333, 0.8333, 0.0715], ["C", 0.6667, 1.0, 0.0715], ["C", 0.8333, 0.3333, 0.0715], ["C", 0.0, 0.6667, 0.0715], ["C", 0.0, 0.1667, 0.0715], ["Si", 0.1667, 0.5, 0.1145], ["Si", 0.3333, 0.8333, 0.1145], ["Si", 0.1667, 1.0, 0.1145], ["Si", 0.3333, 0.3333, 0.1145], ["Si", 0.5, 0.6667, 0.1145], ["Si", 0.5, 0.1667, 0.1145], ["Si", 0.6667, 0.5, 0.1145], ["Si", 0.8333, 0.8333, 0.1145], ["Si", 0.6667, 1.0, 0.1145], ["Si", 0.8333, 0.3333, 0.1145], ["Si", 0.0, 0.6667, 0.1145], ["Si", 0.0, 0.1667, 0.1145], ["C", 0.1667, 0.6667, 0.1289], ["C", 0.3333, 0.0, 0.1289], ["C", 0.1667, 0.1667, 0.1289], ["C", 0.3333, 0.5, 0.1289], ["C", 0.5, 0.8333, 0.1289], ["C", 0.5, 0.3333, 0.1289], ["C", 0.6667, 0.6667, 0.1289], ["C", 0.8333, 0.0, 0.1289], ["C", 0.6667, 0.1667, 0.1289], ["C", 0.8333, 0.5, 0.1289], ["C", 0.0, 0.8333, 0.1289], ["C", 0.0, 0.3333, 0.1289], ["Si", 0.1667, 0.6667, 0.1718], ["Si", 0.3333, 0.0, 0.1718], ["Si", 0.1667, 0.1667, 0.1718], ["Si", 0.3333, 0.5, 0.1718], ["Si", 0.5, 0.8333, 0.1718], ["Si", 0.5, 0.3333, 0.1718], ["Si", 0.6667, 0.6667, 0.1718], ["Si", 0.8333, 0.0, 0.1718], ["Si", 0.6667, 0.1667, 0.1718], ["Si", 0.8333, 0.5, 0.1718], ["Si", 0.0, 0.8333, 0.1718], ["Si", 0.0, 0.3333, 0.1718], ["C", 1.0, 0.5, 0.186], ["C", 0.1667, 0.8333, 0.186], ["C", 0.0, 0.0, 0.186], ["C", 0.1667, 0.3333, 0.186], ["C", 0.3333, 0.6667, 0.186], ["C", 0.3333, 0.1667, 0.186], ["C", 0.5, 0.5, 0.186], ["C", 0.6667, 0.8333, 0.186], ["C", 0.5, 1.0, 0.186], ["C", 0.6667, 0.3333, 0.186], ["C", 0.8333, 0.6667, 0.186], ["C", 0.8333, 0.1667, 0.186], ["Si", 1.0, 0.5, 0.2291], ["Si", 0.1667, 0.8333, 0.2291], ["Si", 0.0, 0.0, 0.2291], ["Si", 0.1667, 0.3333, 0.2291], ["Si", 0.3333, 0.6667, 0.2291], ["Si", 0.3333, 0.1667, 0.2291], ["Si", 0.5, 0.5, 0.2291], ["Si", 0.6667, 0.8333, 0.2291], ["Si", 0.5, 1.0, 0.2291], ["Si", 0.6667, 0.3333, 0.2291], ["Si", 0.8333, 0.6667, 0.2291], ["Si", 0.8333, 0.1667, 0.2291], ["C", 0.1667, 0.6667, 0.2434], ["C", 0.3333, 0.0, 0.2434], ["C", 0.1667, 0.1667, 0.2434], ["C", 0.3333, 0.5, 0.2434], ["C", 0.5, 0.8333, 0.2434], ["C", 0.5, 0.3333, 0.2434], ["C", 0.6667, 0.6667, 0.2434], ["C", 0.8333, 0.0, 0.2434], ["C", 0.6667, 0.1667, 0.2434], ["C", 0.8333, 0.5, 0.2434], ["C", 0.0, 0.8333, 0.2434], ["C", 0.0, 0.3333, 0.2434], ["H", 0.1667, 0.6667, 0.2677], ["H", 0.3333, 0.0, 0.2677], ["H", 0.1667, 0.1667, 0.2677], ["H", 0.3333, 0.5, 0.2677], ["H", 0.5, 0.8333, 0.2677], ["H", 0.5, 0.3333, 0.2677], ["H", 0.6667, 0.6667, 0.2677], ["H", 0.8333, 0.0, 0.2677], ["H", 0.6667, 0.1667, 0.2677], ["H", 0.8333, 0.5, 0.2677], ["H", 0.0, 0.8333, 0.2677], ["H", 0.0, 0.3333, 0.2677], ["O", 0.1368, 0.6073, 0.8525], ["O", 0.153, 0.9103, 0.842], ["O", 0.829, 0.1628, 0.6611], ["O", 0.6776, 0.7458, 0.9022], ["O", 0.6598, 0.0608, 0.7882], ["O", 0.7644, 0.2393, 0.8563], ["O", 0.4957, 0.4794, 0.9627], ["O", 0.1393, 0.1517, 0.7889], ["O", 0.0434, 0.6963, 0.7163], ["O", 0.024, 0.3535, 0.8377], ["O", 0.917, 0.7146, 0.9105], ["Zr", 0.1202, 0.5598, 0.7088], ["O", 0.884, 0.8126, 0.8518], ["O", 0.2154, 0.1679, 0.8455], ["O", 0.338, 0.1624, 0.6608], ["Zr", 0.7266, 0.7879, 0.7518], ["Zr", 0.0065, 0.7249, 0.869], ["O", 0.5718, 0.8431, 0.8466], ["Zr", 0.4708, 0.3178, 0.936], ["O", 0.2762, 0.1987, 0.9061], ["O", 0.9979, 0.0038, 0.9615], ["Zr", 0.1073, 0.5281, 0.8062], ["O", 0.895, 0.0534, 0.8375], ["O", 0.2548, 0.4634, 0.7946], ["Zr", 0.7985, 0.3324, 0.6846], ["Zr", 0.7562, 0.8941, 0.8726], ["O", 0.5576, 0.5732, 0.7278], ["Zr", 0.6383, 0.329, 0.8723], ["O", 0.2468, 0.3037, 0.7362], ["Nb", 0.0003, 0.697, 0.7635], ["Zr", 0.4256, 0.0603, 0.7016], ["O", 0.8434, 0.0578, 0.7433], ["Zr", 0.5017, 0.6697, 0.6883], ["O", 0.7548, 0.4569, 0.7128], ["O", 0.6535, 0.3273, 0.6578], ["Zr", 0.0899, 0.175, 0.9272], ["O", 0.3355, 0.1656, 0.9644], ["Zr", 0.8227, 0.8197, 0.9355], ["Zr", 0.8486, 0.5187, 0.9323], ["O", 0.7934, 0.629, 0.7589], ["Zr", 0.7885, 0.2121, 0.7514], ["O", 0.9989, 0.4924, 0.6635], ["O", 0.6844, 0.0184, 0.9036], ["Nb", 0.9769, 0.4061, 0.8771], ["O", 0.5011, 0.5163, 0.6615], ["O", 0.4108, 0.9386, 0.7389], ["Zr", 0.2433, 0.2342, 0.6924], ["Nb", 0.6148, 0.4149, 0.7419], ["O", 0.3181, 0.5897, 0.7181], ["O", 0.8194, 0.1649, 0.9612], ["Zr", 0.8254, 0.0058, 0.6926], ["O", 0.109, 0.8923, 0.7674], ["O", 0.526, 0.739, 0.7707], ["O", 0.3648, 0.5292, 0.8497], ["O", 0.4875, 0.003, 0.6627], ["O", 0.3188, 0.6682, 0.9617], ["O", 0.5176, 0.0092, 0.9613], ["Zr", 0.3532, 0.36, 0.8227], ["O", 0.1848, 0.3333, 0.6611], ["O", 0.4523, 0.1089, 0.8562], ["O", 0.9544, 0.3687, 0.7203], ["O", 0.5247, 0.1751, 0.9109], ["O", 0.98, 0.9823, 0.6601], ["O", 0.8549, 0.6794, 0.6605], ["O", 0.6627, 0.3046, 0.7656], ["Zr", 0.4642, 0.8816, 0.7784], ["O", 0.8212, 0.6564, 0.964], ["O", 0.3586, 0.7396, 0.8944], ["O", 0.9303, 0.9975, 0.9048], ["O", 0.1741, 0.8315, 0.9621], ["Nb", 0.3759, 0.7059, 0.8542], ["O", 0.1971, 0.0266, 0.7107], ["O", 0.0482, 0.3072, 0.8989], ["O", 0.4734, 0.4159, 0.7799], ["Nb", 0.283, 0.0601, 0.8734], ["Zr", 0.2259, 0.729, 0.9311], ["O", 0.5225, 0.381, 0.8443], ["O", 0.6676, 0.1556, 0.7112], ["O", 0.6452, 0.4528, 0.9083], ["O", 0.1583, 0.313, 0.9616], ["O", 0.4657, 0.2615, 0.7169], ["Zr", 0.0598, 0.0618, 0.7485], ["O", 0.1234, 0.6014, 0.7586], ["O", 0.8939, 0.8663, 0.7186], ["O", 0.6403, 0.8461, 0.7149], ["Zr", 0.0147, 0.8283, 0.6862], ["O", 0.1742, 0.8408, 0.6602], ["O", 0.2025, 0.8826, 0.896], ["Zr", 0.3641, 0.4961, 0.7561], ["O", 0.6648, 0.3358, 0.9619], ["O", 0.3406, 0.6693, 0.6619], ["Nb", 0.6659, 0.1291, 0.9315], ["O", 0.8543, 0.5054, 0.8647], ["O", 0.9899, 0.6364, 0.8036], ["Zr", 0.0315, 0.9867, 0.8201], ["O", 0.6708, 0.8369, 0.6601], ["O", 0.8094, 0.3252, 0.9104], ["O", 0.0513, 0.5756, 0.9063], ["O", 0.6831, 0.8313, 0.9635], ["O", 0.8866, 0.9055, 0.7823], ["O", 0.3223, 0.7519, 0.811], ["Zr", 0.8283, 0.1797, 0.8209], ["O", 0.0333, 0.1427, 0.7058], ["O", 0.9944, 0.5202, 0.9629], ["O", 0.9251, 0.327, 0.7857]]}, "definitions": "The barrier for holes is the channel's valence edge less the insulator's, and that for electrons is the insulator's conduction edge less the channel's. By our own rule, the glass's valence edge passes over one filled level for every 20 anions, which in oxides usually puts it 0.2 to 0.7 eV under the highest, and with nitrogen can put it further. Its conduction edge passes over up to as many empty levels that are spread over fewer than ten atoms.", "run_times": ["r²SCAN and HSE06 on the channel's crystal (8 atoms): 8 s on 16 vCPUs (Intel Xeon).", "melt, quench and vibrations of the glass with PET-MAD, 6 runs (93 atoms): 754 to 887 s each on 4 vCPUs (Intel Xeon).", "r²SCAN relaxation of the glass in the DFT code, 6 runs (93 atoms): 118 to 529 s each on 16 vCPUs (AMD EPYC, Intel Xeon).", "levels of the glass in the DFT code, once with HSE06 and twice with dielectric-dependent PBE0, 6 runs (93 atoms): 171 to 803 s each on 16 vCPUs (AMD EPYC, Intel Xeon).", "melt and quench of the insulator on the channel with PET-MAD, 10 runs (273 atoms): 544 to 1,616 s each on 16 vCPUs (AMD EPYC, Intel Xeon).", "r²SCAN relaxation of the stack in the DFT code, 10 runs (369 atoms): 188 to 646 s each on 16 vCPUs (AMD EPYC, Intel Xeon)."]}